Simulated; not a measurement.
{"formula": "Hf2N2Se", "space_group": "P-3m1", "property": "electric field gradients and quadrupole couplings", "method": {"name": "r²SCAN", "program": "dft", "known_error": "In our tests on 74 crystals, 83 quadrupole couplings of various elements lay typically 10% from the measured ones, and within 25% four times in five, though small ones can be far off."}, "notes": ["The gradients are for atoms at rest. Vzz is the tensor's principal value of largest size. A coupling is the size of eQVzz/h, for the isotope's tabulated quadrupole moment Q (Stone, IAEA, INDC(NDS)-0833, 2021).", "Spin–orbit coupling is left out, which can move the gradients at and beside Hf. In our tests it moved some heavy elements' by next to nothing, and Bi's in Bi₂Se₃ by over half."], "caution": "The crystal's structure or ground state is in some doubt; see the notes after the results.", "structure": {"cell": {"a": 3.611, "c": 6.631}, "sites": [["Hf", "2d", "1/3", "2/3", 0.3049], ["N", "2d", "1/3", "2/3", 0.6308], ["Se", "1a", 0, 0, 0]], "relaxed_in": "r²SCAN", "starting_structure": "a calculated one from the Materials Project"}, "values": {"sites": {"Hf": {"Vzz_1e21_V_per_m2": 10.3, "asymmetry": 0.0, "isotope": "177Hf", "quadrupole_coupling_size_MHz": 839, "highest_NQR_line_MHz": 180}, "N": {"Vzz_1e21_V_per_m2": -0.82, "asymmetry": 0.0, "Vzz_axis": "along c (towards a neighbouring Hf)", "isotope": "14N", "quadrupole_coupling_size_MHz": 0.407, "highest_NQR_line_MHz": 0.305}, "Se": {"Vzz_1e21_V_per_m2": 8.92, "asymmetry": 0.0}}}, "ground_state": {"method": "r²SCAN", "program": "dft", "energy_above_hull_meV_per_atom": 14, "magnetic_order": "none"}, "notes_on_the_results": {"notes": ["By Löwdin's projections, N's p orbital along the axis of Vzz holds 1.43 electrons, and the two across it 1.42 each on average. These counts move charge from anions to cations, so they compare only between sites with like neighbours, and to about 0.03 electron. In our tests an imbalance of under 0.2 electron followed the gradient poorly.", "The remaining notes are on the crystal's structure and ground state.", "The crystal lies 14 meV per atom above another structure of this formula, one built by analogy with a form of Zr₂N₂Se, in space group P6_3/mmc.", "At its size, the gap in r²SCAN is typically 20 to 40% too narrow, by our tests, and can be under half the real one."]}, "run_times": {"this_property": ["r²SCAN single point with electric field gradients (5 atoms, 576 k-points): 7 s on 4 vCPUs (AMD EPYC).", "r²SCAN single point (5 atoms, 576 k-points): 8 s on 4 vCPUs (AMD EPYC).", "Together these used 60 vCPU-seconds."]}}